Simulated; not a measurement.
{"formula": "Au7Zn", "space_group": "Fm-3m", "property": "Bader charges", "method": {"name": "r²SCAN, with Bader's analysis of the density", "program": "our DFT code", "known_error": "In our tests on over 100 crystals, our DFT code's and VASP's mean charges of an element differed by 0.01 e in the median, and by about 0.3 e at most, in perchlorates, where our DFT code's match a calculation with all the electrons."}, "notes": ["Sites are numbered by element in the order of the structure's list, and are given only where an element's atoms differ by 0.05 e or more.", "A Bader charge is not an oxidation state: in a salt it's usually smaller, and in an alloy it also counts how the atoms share the space.", "Our own script averages the atoms' charges, and gives any maximum of the density on a bond between two like atoms of a non-metal or metalloid to those atoms.", "Electrons between the atoms, as in an electride, count as an atom's unless the density has a maximum there.", "The values leave out spin–orbit coupling."], "values": {"mean_charges_e": {"Au": -0.1, "Zn": 0.67}, "charges_of_unlike_sites_e": {"Au1": 0.0, "Au2": -0.11}, "mean_basin_volumes_Å3": {"Au": 17.9, "Zn": 12.1}}, "structure": {"cell": {"a": 8.189}, "sites": [["Au", "4a", 0, 0, 0], ["Au", "24d", 0, 0.25, 0.25], ["Zn", "4b", 0.5, 0.5, 0.5]], "relaxed_in": "r²SCAN", "starting_structure": "a calculated one from the Alexandria database"}, "ground_state": {"method": "r²SCAN", "program": "our DFT code", "energy_above_hull_meV_per_atom": 20, "magnetic_order": "none"}, "run_times": {"this_property": ["Our DFT code, r²SCAN single point with Bader charges (8 atoms, 9×9×9 k-mesh): 13 s on 4 vCPUs (AMD EPYC)."]}}